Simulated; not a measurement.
{"formula": "LaPd2", "space_group": "Cmcm", "property": "orbital make-up of the electronic states", "method": {"name": "r²SCAN, with Löwdin's projections of the states", "program": "our DFT code", "known_error": "In our tests on 61 crystals, our DFT code and VASP agreed within 0.05 eV on a centre and 1 point on a share nine times in ten, but another choice of orbitals often changes a share by 10 to 60% of itself, and typically moves a centre by 0.1 eV, or by 0.3 for an early metal's d and 0.7 for a metal's p."}, "notes": ["Our DFT code projects the states on free atoms' orbitals, made orthogonal by Löwdin's method, and our own script averages over energy, so counts and shares are approximate.", "A shell's centre is the mean energy of the middle 80% of its filled states, over all its element's atoms, and its marks are the means around their 10% and 90% points. Its count includes its share of the bonds, so a formally empty shell has one too.", "Energies are from the Fermi level, and states are counted down to −12 eV, or −17 for La 5d. A shell may have gaps between its marks, so its centre is a mean and needn't be a level. Weight in a distant band can pull a mark far out, and the centre too.", "Densities of states are of both spins, and are converged to about 5%, except beside narrow peaks and in dips. Those at the Fermi level are averaged over about 0.1 eV, so beside a steep edge they take in its tail.", "The rest of the states lies in shells that aren't named, such as most elements' outer s, or in no orbital, as between the atoms. Most metals' empty p shells aren't projected on, so their neighbours' counts and shares take in part of that weight.", "The d shell of La is wide enough to take in part of the neighbours' states, so its weight in the filled states and at the Fermi level can be too high.", "The f shell of La is empty in the free atom, so its count is mixed in from other states, and its weight in the filled states and at the Fermi level depends much on the projection."], "caution": "The crystal's structure or ground state is in some doubt; see the notes after the results.", "values": {"filled_shells": {"La 5d": {"electrons_per_atom": 2.0, "centre_eV": -2.65, "lower_mark_eV": -4.5, "upper_mark_eV": -0.3}, "La 4f": {"electrons_per_atom": 0.2, "centre_eV": -2.5, "lower_mark_eV": -4.1, "upper_mark_eV": -0.5}, "Pd 4d": {"electrons_per_atom": 9.3, "centre_eV": -3.09, "lower_mark_eV": -4.4, "upper_mark_eV": -1.8}}, "states_at_the_fermi_level_per_eV_per_atom": 0.43, "mean_states_per_eV_per_atom_in_ranges_from_the_fermi_level": {"−1.5 to 0 eV": 0.46, "−0.3 to 0 eV": 0.46, "0 to 0.3 eV": 0.5, "0 to 1.5 eV": 0.65}, "shares_at_the_fermi_level_percent": {"La 5d": 48, "Pd 4d": 19, "La 4f": 4, "the rest": 30}, "states_at_the_fermi_level_per_eV_per_atom_of_its_element": {"La 5d": 0.61, "La 4f": 0.05, "Pd 4d": 0.12}}, "structure": {"cell": {"a": 4.317, "b": 10.148, "c": 5.811}, "sites": [["La", "4c", 0, 0.322, 0.25], ["Pd", "4a", 0, 0, 0], ["Pd", "4c", 0, 0.6093, 0.25]], "relaxed_in": "r²SCAN", "starting_structure": "a calculated one from the Alexandria database"}, "ground_state": {"method": "r²SCAN", "program": "our DFT code", "energy_above_hull_meV_per_atom": 22, "magnetic_order": "none"}, "notes_on_the_results": {"notes": ["Within 1.5 eV of the Fermi level the density of states, per eV and atom and averaged over about 0.1 eV, is highest (0.96) at the lower end of that range. Within 1.5 eV of the Fermi level it is lowest (0.23) at −0.75 eV.", "The remaining notes are on the crystal's structure and ground state.", "Learned potentials relaxed some other structures of this formula and put them higher, and DFT didn't calculate them, so one may still be lower."]}, "run_times": {"this_property": ["Our DFT code, r²SCAN single point with density of states (6 atoms, 486 k-points, 3,468-point k-mesh for the density of states): 23 s on 16 vCPUs (AMD EPYC)."]}}